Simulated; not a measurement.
{"formula": "TiS2", "space_group": "P6_3mc", "property": "Bader charges", "method": {"name": "r²SCAN+rVV10, with Bader's analysis of the density", "program": "our DFT code", "known_error": "In our tests on over 100 crystals, our DFT code's and VASP's mean charges of an element differed by 0.01 e in the median, and by about 0.3 e at most, in perchlorates, where our DFT code's match a calculation with all the electrons."}, "notes": ["A Bader charge is not an oxidation state: in a salt it's usually smaller, and in an alloy it also counts how the atoms share the space.", "Our own script averages the atoms' charges, and gives any maximum of the density on a bond between two like atoms of a non-metal or metalloid to those atoms."], "caution": "The crystal's structure or ground state is in some doubt; see the notes after the results.", "structure": {"cell": {"a": 3.411, "c": 11.697}, "sites": [["Ti", "2b", "1/3", "2/3", 0], ["S", "2a", 0, 0, 0.1205], ["S", "2b", "1/3", "2/3", 0.3801]], "relaxed_in": "r²SCAN+rVV10", "starting_structure": "a calculated one from the Open Quantum Materials Database"}, "values": {"mean_charges_e": {"Ti": 1.86, "S": -0.93}, "mean_basin_volumes_Å3": {"Ti": 8.6, "S": 25.2}}, "ground_state": {"method": "r²SCAN+rVV10", "program": "our DFT code", "energy_above_hull_meV_per_atom": 6, "magnetic_order": "none"}, "notes_on_the_results": {"notes": ["The remaining notes are on the crystal's structure and ground state.", "The crystal lies 6 meV per atom above another structure of this formula, one from the Materials Project in space group P-3m1.", "In r²SCAN+rVV10, a gap as narrow as this crystal's is often half the real one, or less."]}, "run_times": {"this_property": ["Our DFT code, r²SCAN+rVV10 single point with Bader charges (6 atoms, 484 k-points): 13 s on 4 vCPUs (AMD EPYC)."]}}